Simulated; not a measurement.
{"formula": "KClF4", "space_group": "I4/mcm", "property": "effective masses", "method": {"name": "r²SCAN without spin–orbit coupling or phonons, as the bare bands' conductivity masses, averaged over each edge's carriers at 300 K", "program": "The DFT code and BoltzTraP2 26.3.1", "known_error": "We have no test on bands as narrow as its holes', whose masses depend strongly on the functional, and whose real carriers often hop as small polarons, while in our tests the electrons' masses of 12 semiconductors were 8% off HSE06's."}, "notes": ["A carrier's mass is the harmonic mean over directions.", "The distance to the next band is the least at one k-point, among the states within 0.1 eV of the edge.", "A density-of-states mass gives the effective density of states at 300 K, and can lie under the conductivity mass where a band isn't parabolic.", "Values are capped at 50 mₑ. A heavier mass is only rough, and the interpolation's noise can make it far too light.", "Coordinates of k are in the reciprocal axes of the conventional cell.", "The remaining notes are on the crystal's structure and ground state.", "The gap of a halide in r²SCAN is typically 25 to 35% too narrow, by our tests."], "structure": {"cell": {"a": 6.096, "c": 10.756}, "sites": [["K", "4a", 0, 0, 0.25], ["Cl", "4d", 0, 0.5, 0], ["F", "16l", 0.1493, 0.6493, 0.1192]], "relaxed_in": "r²SCAN", "starting_structure": "a calculated one, made by putting other elements into a structure from the Materials Project or the Crystallography Open Database and relaxing it with the learned potential PET-OMat"}, "values": {"electron_mass_mₑ": 1.9, "electron_masses_by_direction_mₑ": {"in the ab plane": 2.0, "along c": 1.8}, "electron_density_of_states_mass_mₑ": 1.8, "effective_density_of_conduction_states_at_300_K_per_cm3": 5.9e+19, "conduction_bottom_at": "zone-boundary point k = (0, 0, 1)", "distance_to_the_next_conduction_band_eV": 0.24, "hole_mass_mₑ": "over 50", "hole_masses_by_direction_mₑ": {"in the ab plane": "over 50", "along c": 34}, "hole_density_of_states_mass_mₑ": 39, "effective_density_of_valence_states_at_300_K_per_cm3": 6.1e+21, "valence_top_at": "near k = (0.3, 0, 0)", "distance_to_the_next_valence_band_eV": 0.0}, "ground_state": {"method": "r²SCAN", "program": "dft", "energy_above_hull_meV_per_atom": 0, "magnetic_order": "none"}, "notes_on_the_results": {"notes": ["Holes, whose edge lies at a point near k = (0.3, 0, 0): 92 mₑ in the ab plane and 33.6 along c, with a harmonic mean of 58. Their density-of-states mass, with all bands and valleys, is 39.1 mₑ. At the edge's own wavevector, the next band lies 0.06 eV lower. Among the states within 0.1 eV of the edge, that vertical distance falls to zero."]}, "run_times": {"this_property": ["r²SCAN single point with band energies, 3 runs (12 atoms, 75 k-points): from 9 s (bands at 1 k-point) to 14 s (bands at 30 k-points) on 4 vCPUs (Intel Xeon), summing to 36 s.", "r²SCAN single point with band energies, 3 runs (12 atoms, 75 k-points): from 11 s (bands at 320 k-points) to 18 s (bands at 165 k-points) on 16 vCPUs (Intel Xeon), summing to 42 s.", "BoltzTraP2, band interpolation and Boltzmann transport (12 atoms, 6 bands, 171 irreducible k-points): 5 s on 4 vCPUs (Intel Xeon).", "Together these used 14 vCPU-minutes."]}}